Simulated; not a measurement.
{"step": "MoBr4* → MoBr3* + Br*", "covered_by": "H*, 9 in the cell, or 7.3 a nm²", "face": "tetragonal MoSi₂(112)", "about": "Part of a network of reactions for the thermal atomic layer deposition of MoSi2 on itself. The slab was cut from the crystal at rev-vdW-DF2's lattice (a = 3.215, c = 7.867 Å), and is 8.3 Å thick, with its lowest 57% of atoms held and Si outermost. In rev-vdW-DF2 it had the lowest surface energy of 19 endings of 9 low-index faces that aren't polar, each in its smallest cell, at chemical potentials midway between those of the film's equilibria with its two neighbouring solids. In rev-vdW-DF2's tests of this slab with Cl, CO and an adatom, a finer k-mesh than the energies' moved an energy of adsorption by up to 0.02 eV (1.8%), a wider cell (where the site was the same) by 0.03 eV (2.3%), and more held layers by 0.09 eV (7.4%), where the percentages are of those energies' mean size. Its outer atoms shift off their symmetric places, in patterns that lie within 0.02 eV a cell of one another. The film is taken to be this form of the crystal, though it may grow in another, or be amorphous.", "method": "Plane-wave PAW DFT in our DFT code. rev-vdW-DF2 made the structures and vibrations, from starts that learned potentials proposed, and r²SCAN+rVV10, optB88-vdW and RPBE are single points on those structures. optB88-vdW is close kin to rev-vdW-DF2, so their agreement shows little. RPBE has no dispersion, so it binds large fragments too weakly, to the slab and to each other. A star marks what is adsorbed. Energies are electronic, with no zero-point energy unless they say so. PET-MAD ran with D3 dispersion. The slab is Mo24Si60, with its lowest 48 atoms held, in a cell of 1.24 nm² by 25 Å, with a dipole correction. Its k-mesh is 2×2 shifted for structures and 3×3 for energies, which are extrapolated from a Gaussian smearing of 0.2 eV. Each energy had a search for lower electronic states. rev-vdW-DF2's also tested for a magnet, and the other methods have spin only where it found one. In a bond or a structure the slab's atoms are marked (s) and the layer's (l), and z is from the slab's highest atom under the layer alone. Atoms count as bonded within 1.22 times the sum of their covalent radii plus 0.1 Å, and hollows of different stacking aren't told apart. Wavenumbers are with the slab held still, so by the reduced mass the stretch of a bond to one of its atoms is too low, by up to about half where that atom is much the lighter. The layer is held still too, so the stretch of a heavy atom's bond to one of its light atoms can be several times too low. The layer's copies are spectators, and whatever the equation names is added to them. Every structure has that same count, which stay whole on the slab but are arranged anew, and its energy is taken against the layer alone, as its own search arranged it, which needn't be the lowest way. What is added can squeeze the spectators into the rest of a small cell, which can cost more than on a wide face at this coverage. Only a metal atom that is added, bare or in a complex, may bond to spectators, and not if one of its ligands is their like. Any other bond to one counts as another species, and so as another step. Whether such a layer would form, or last at a process's temperature, isn't tested here. Each reactant and product is at its lowest found, in a cell of its own with the whole layer. But MoBr4* was sought by landing the free molecule, so a lower form may lie behind a barrier. A path may pass through such a form, and the values still count from the given one.", "the_layer_alone_in_rev-vdW-DF2": {"copies_by_their_bonds": {"H to 1 Si": 6, "H to 1 Mo and 1 Si": 3}}, "search": "The learned potential PET-MAD began 18 scans and 40 guesses with the bonds half made, tried tops in 112 further arrangements of the spectators, and refined the lowest. DFT tried 2 of its lowest paths, and a lower one may exist. Moves between sites, of the spectators too, are taken to be faster than the step.", "known_errors": ["Against 15 barriers of small molecules on Ru, Rh, Ir and NiAl, derived from measurements (three are those of functionals that match molecular beams, one of them RPBE), the mean absolute error was 0.41 eV (46% of the mean size) in rev-vdW-DF2, 0.50 (55%) in r²SCAN+rVV10, 0.35 (39%) in optB88-vdW and 0.16 (18%) in RPBE. On average rev-vdW-DF2 put the 7 from the gas 0.56 eV (77%) too low, the 5 splittings on the surface 0.29 eV (31%) too low and the 3 recombinations 0.28 eV (22%) too high. In rev-vdW-DF2, 29 differences between them of over 0.2 eV (0.87 on average) were 58% off, and 86% had the right sign. So rev-vdW-DF2 missed our pass mark (0.2 eV and 25%, with differences under 50% off and 85% right in sign). RPBE met it. Trends between faces are barely tested. No measured case had a halogen, a precursor or a large ligand, or was on Mo or a silicide.", "In all 26 whole reactions that were checked against tabulated enthalpies (of metal halides, carbonyls and RuO₄), all four methods put the way from the gaseous precursor to the film too far uphill, by a mean 1.6 to 1.9 eV a molecule (47% to 57% of the mean size). Their spread doesn't show this error, and how it's shared among the steps is unknown.", "That check is of clean faces. Among spectators only two values were checked, water's binding among O on Ru and CO's barrier to burning among O on Rh (with 0.44 of a layer, against the measured 0.5), and the mean absolute error was 0.18 eV (20% of the mean size) in rev-vdW-DF2, 0.33 (37%) in r²SCAN+rVV10, 0.18 (21%) in optB88-vdW and 0.27 (30%) in RPBE. These are too few for a pass.", "A lower arrangement may exist. A fragment that is no step's reactant has seldom had such a start.", "Of 161 random states and tops on covered faces, a search twice as long from another seed found one lower by over 0.1 eV for 29 (18%), by 1.12 eV at most, and only a higher one for 25. It found one for 1 of the 2 that had none.", "In 14 random cases with no spin in the narrower cells, VASP's r²SCAN+rVV10 gave the saddles' heights over their two ends within 0.008 eV of this program's on average (1.0% of their mean size), and 0.04 eV at worst."], "outcome": "The top is a saddle that was converged on DFT's forces, with a negative curvature along its mode. DFT relaxations from its two sides gave the structures before and after it. Those could stop at 0.05 eV/Å, so either may be a shelf and no true minimum.", "top_above_the_reactants_eV": {"covered": {"rev-vdW-DF2": 0.05, "r²SCAN+rVV10": 0.06, "optB88-vdW": 0.06, "RPBE": 0.0, "range": "0.06 eV, of values near zero (0.01 eV without RPBE)"}, "clean": {"rev-vdW-DF2": 0.05, "r²SCAN+rVV10": 0.04, "optB88-vdW": 0.04, "RPBE": -0.04}}, "top_above_the_free_molecule_eV": {"covered": {"rev-vdW-DF2": -1.82, "r²SCAN+rVV10": -1.79, "optB88-vdW": -1.68, "RPBE": 0.06, "range": "1.88 eV, 141% of their mean size (0.14 eV without RPBE)", "signs": "differ, but only by RPBE's"}, "clean": {"rev-vdW-DF2": -2.93, "r²SCAN+rVV10": -2.98, "optB88-vdW": -2.93, "RPBE": -1.41}}, "rise_of_the_top_from_the_clean_face_eV": {"rev-vdW-DF2": 1.11, "r²SCAN+rVV10": 1.18, "optB88-vdW": 1.25, "RPBE": 1.47, "range": "0.36 eV, 29% of their mean size (0.14 eV without RPBE)", "signs": "agree"}, "entrance": "PET-MAD pressed the molecule through the layer onto the slab and lifted it off in several ways, and DFT relaxed only the highest point of the lowest one or two, with the height of its centre held and springs that keep its bonds from stretching far, which can raise it. A point whose layer then moved by over 0.8 Å is passed over, so the easiest way in may be lower. It lay 3.9 Å from the slab, and at -0.41 eV against the free molecule in rev-vdW-DF2. So no clear barrier over the gas was seen, but the potential may hide one further in. The layer moved by up to 0.3 Å in that relaxation, so a point further in may lie higher.", "rates": {"about": "By transition-state theory, at kT/h over the highest in free energy of the top and the two sides, with no tunnelling, diffusion or count of equivalent paths. Where two fragments meet, a constant is per site, and is to be multiplied by both coverages. The adsorbate's atoms vibrate harmonically on a rigid slab, with imaginary modes and those under 50 cm⁻¹ raised to that, which understates the entropy of what is loosely bound. They leave out the layer's own vibrations and the entropy of its arrangements. The products apart have no energy here, so no rise to them is counted.", "°C": [200, 300, 400], "forward": {"rev-vdW-DF2_zero_point_change_to_the_top_eV": -0.01, "rev-vdW-DF2_prefactor_over_the_top_at_300_°C_per_s": "2.4e+12", "log10_rate_constant_per_s": {"rev-vdW-DF2": [11.9, 12.0, 12.0], "r²SCAN+rVV10": [11.8, 11.9, 12.0], "optB88-vdW": [11.8, 11.9, 12.0], "RPBE": [12.5, 12.5, 12.5], "range": [0.7, 0.6, 0.5], "range_without_RPBE": [0.1, 0.1, 0.0]}}, "from_the_gas": {"about": "Of an ideal gas that is trapped at every collision, and then either leaves or takes this step, on 15 sites a nm². It assumes a free way to where the path begins, which may be a ready hole in the layer, so the real chance may be orders of magnitude lower.", "collisions_per_site_and_s_at_10_Pa": [4000.0, 3600.0, 3300.0], "log10_chance_per_collision_if_the_way_in_is_free": {"rev-vdW-DF2": [0.0, 0.0, 0.0], "r²SCAN+rVV10": [0.0, 0.0, 0.0], "optB88-vdW": [0.0, 0.0, 0.0], "RPBE": [-7.3, -7.0, -6.8], "range": [7.3, 7.0, 6.8], "range_without_RPBE": [0.0, 0.0, 0.0]}}}, "in_rev-vdW-DF2": {"apart": {"MoBr4*": "Mo to 1 Mo and 2 Si; Br to 1 Si (×3)"}, "along_the_path": {"before": {"eV_against_the_top_on_the_structures_mesh": -0.06, "parting_Mo1–Br3_Å": 2.81, "bonded": "Mo to 1 Mo and 2 Si; Br to 1 Si (×3)"}, "top": {"eV_against_the_top_on_the_structures_mesh": 0.0, "parting_Mo1–Br3_Å": 3.35, "bonded": "Mo to 1 Mo and 2 Si; Br to 1 Si (×2)"}, "after": {"eV_against_the_top_on_the_structures_mesh": -0.68, "parting_Mo1–Br3_Å": 5.25, "bonded": "Mo to 1 Mo and 4 Si; Br to 1 Si (×2)"}}, "at_the_top": {"bonds_to_the_slab_Å": {"Mo1–Si(s)": [2.38, 2.51], "Mo1–Mo(s)": [3.24], "Br3–Si(s)": [2.33], "Br4–Si(s)": [2.47]}, "own_bonds_Å": {"Mo1–Br2": 2.44, "Mo1–Br4": 2.71, "Mo1–Br5": 2.55}, "bader_charge_e": -1.15, "bader_charges_e": {"Mo1": 0.81, "Br2": -0.41, "Br3": -0.58, "Br4": -0.52, "Br5": -0.44}, "work_function_eV": {"the_layer_alone": 4.85, "with_it": 5.03}, "moment_of_the_cell_μB": 0.89, "wavenumbers_cm-1": "43i 29 43 60 61 74 84 100 104 120 133 170 185 202 264", "to_the_nearest_spectators_Å": ["Br2–H(l) 2.82", "Br3–H(l) 2.90", "Br3–H(l) 3.10"], "structure_Å": "Mo1 0.00 0.00 1.57; Br2 1.42 1.55 2.83; Br3 2.85 -1.62 2.23; Br4 -1.48 -2.19 2.15; Br5 -2.18 1.18 2.17; Mo(s) -1.40 -0.05 -1.35; Si(s) 0.93 -0.97 -0.55; Si(s) 0.18 1.67 -0.11; Si(s) 3.34 -1.55 -0.05; Si(s) -2.45 -1.96 -0.11; H(l) 1.36 3.02 0.43; H(l) 4.81 -0.40 0.48; H(l) 1.19 -3.46 0.35"}}, "notes": ["Where a top lies below the reactants or the products, the barrier is only the rise to the higher of those."], "doubts": ["Some of these results are doubtful; see the notes after them."], "notes_on_the_results": {"doubts": ["MoBr4*, with the layer, moves an atom of the slab by about 1.05 Å, so it doesn't simply lie on the face as that was cut.", "On PET-MAD 24 of 112 starts of MoBr4* on the clean face broke up, so it may split as it lands. Its state is only the lowest that stayed whole.", "The top, with the layer, moves an atom of the slab by about 0.82 Å, so it doesn't simply lie on the face as that was cut."]}, "run_times": ["a search for a fragment's layers with the learned potential PET-MAD (113 atoms): 2,880 s on 16 vCPUs (AMD EPYC).", "anneals by molecular dynamics, and relaxations with a learned potential, and not DFT (93 atoms): 134 s on one shared H100.", "relaxations with a learned potential, and not DFT (93 atoms): 2 s on one shared H100.", "rev-vdW-DF2 relaxation of a slab in our DFT code, 5 runs (93 atoms): 46 to 105 s each on 16 vCPUs (AMD EPYC).", "rev-vdW-DF2 single point on a slab in our DFT code, with a search for lower electronic states, 4 runs (93 to 98 atoms): 22 to 240 s each on 16 vCPUs (AMD EPYC).", "a search for a fragment's poses with the learned potential PET-MAD (89 atoms): 1,270 s on 16 vCPUs (AMD EPYC).", "a search for a step's saddles with the learned potential PET-MAD, 2 runs (89 to 98 atoms): 709 to 3,065 s each on 16 vCPUs (AMD EPYC, Intel Xeon).", "a search for a fragment's poses among spectators with the learned potential PET-MAD (98 atoms): 778 s on 16 vCPUs (AMD EPYC).", "rev-vdW-DF2 search for a saddle and its ends in our DFT code, with the learned potential PET-MAD choosing the steps (98 atoms): 2,681 s on 16 vCPUs (Intel Xeon).", "r²SCAN+rVV10 single point on a slab in our DFT code, with a search for lower electronic states, 2 runs (93 to 98 atoms): 157 to 510 s each on 16 vCPUs (AMD EPYC).", "optB88-vdW single point on a slab in our DFT code, with a search for lower electronic states, 2 runs (93 to 98 atoms): 42 to 308 s each on 16 vCPUs (AMD EPYC).", "RPBE single point on a slab in our DFT code, with a search for lower electronic states, 2 runs (93 to 98 atoms): 32 to 141 s each on 16 vCPUs (AMD EPYC).", "rev-vdW-DF2 force constants of an adsorbate by finite differences in our DFT code (98 atoms): 773 s on 16 vCPUs (Intel Xeon)."]}